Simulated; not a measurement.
{"formula": "WGe2", "space_group": "I4/mmm", "property": "phonon-limited electrical resistivity", "method": {"name": "Harmonic phonons and their coupling to the electrons by linear response in r²SCAN, without spin–orbit coupling, and then the Boltzmann equation, whose result our own script scales to the converged plasma energy", "program": "dft", "known_error": "In our tests it gave 0.35 to 1.6 times the measured resistivities of 37 compounds, and typically 0.85 times."}, "notes": ["The mesh of phonons stands for a supercell 12 Å wide. The electrons' smearing of 0.4 eV, with which the phonons were calculated, can hide a weak charge-density wave. For the sums over the Fermi surface, the phonons and their coupling were interpolated onto a much denser mesh.", "The resistivity that is given without an axis is the inverse of the conductivity's mean over directions, the mean free path is a mean too, and the plasma energy a root mean square.", "Spin–orbit coupling is left out, which may matter with W.", "In our tests on 20 superconductors, λ in r²SCAN was typically 1.5 times the value inferred from experiment.", "The remaining notes are on the crystal's structure and ground state.", "The measured crystal that matches it was made under high pressure, and may be only metastable at normal pressure.", "A real form can lie above another if it is made at high pressure or temperature. DFT can also misrank two forms, as r²SCAN puts rutile above anatase, and hcp Co above bcc."], "caution": "Some of these results are doubtful; see the notes after them.", "structure": {"cell": {"a": 3.323, "c": 8.179}, "sites": [["W", "2a", 0, 0, 0], ["Ge", "4e", 0, 0, 0.3377]], "relaxed_in": "r²SCAN", "starting_structure": "a calculated one from the Materials Project"}, "values": {"resistivity_300K_microohm_cm": 27, "resistivity_by_axis_300K_microohm_cm": {"a": 33, "c": 20}, "resistivity_rise_300K_percent_per_K": 0.37, "resistivity_77K_microohm_cm": 4.0, "resistivity_of_8nm_wire_along_best_of_three_axes_300K_microohm_cm": 36, "current_weighted_mean_free_path_300K_nm": 15, "drude_lifetime_300K_fs": 22, "electronic_thermal_conductivity_by_wiedemann_franz_300K_W_per_m_K": 27, "plasma_energy_eV": 2.8, "plasma_energy_by_axis_eV": {"a": 2.6, "c": 3.3}, "root_mean_square_fermi_speed_1e6_m_per_s": 0.52, "states_of_both_spins_at_fermi_level_per_eV_per_atom": 0.17, "electron_phonon_coupling_lambda": 0.2, "transport_electron_phonon_coupling": 0.2, "phonon_energy_below_which_half_of_the_transport_coupling_lies_meV": 18, "phonon_energy_below_which_half_of_the_resistivity_at_77K_lies_meV": 16}, "ground_state": {"method": "r²SCAN", "program": "dft", "energy_above_hull_meV_per_atom": 127, "magnetic_order": "none"}, "notes_on_the_results": {"notes": ["The density of states is averaged over much less than 0.1 eV, and a mean over that range differs from it.", "In μΩ cm, the resistivity is 1207 times the transport coupling, λ_tr, over the square of the plasma energy in eV, times 0.95 for how fully 300 K excites the phonons, and times 0.94 for the rest: the current favours the states that scatter least, and the bands change within kT of the Fermi level. The rise with temperature and the value at 77 K are by Ziman's formula, which at 77 K lay 10 to 80% above the full Boltzmann equation in our tests.", "The wire is a square one along c, the best of three directions at right angles, whose walls scatter every electron diffusely. Wires in other directions may differ: in our two tests on cubic metals, they gave up to 7% more in NiAl, and about twice as much in ReO₃.", "The mean free path isn't scaled to the converged plasma energy, and its convergence with the mesh for the Fermi surface wasn't checked. With an eighth of the points on the mesh for the Fermi surface, the resistivity comes out 8% higher, and changes by up to 11% along single directions, and the wire's differs by 5%. That is usually mostly the coarser mesh's own error, and no error bar. The full mesh's density of states is within 3% of the converged one. There were 2 runs, in which the phonons' mesh, the k-points and the Fermi surface's mesh stood for supercells of the following widths. At 12, 37 and 100 Å, the Fermi surface wasn't well resolved, and λ was 0.21. The run at 12, 37 and 150 Å gave this result. The phonons' own mesh wasn't refined. At q = (0.5, 0, 0.5) in the reciprocal axes of the cell that is given, where a distortion would double the primitive cell, the phonons are merely interpolated, so an instability there could be missed.", "The remaining notes are on the crystal's structure and ground state.", "Another structure of this formula, one from the Materials Project in space group Pnma, lies 58 meV per atom below the crystal."]}, "run_times": {"this_property": ["r²SCAN single point (3 atoms, 200 k-points): 2 s on 4 vCPUs (AMD EPYC).", "r²SCAN relaxation, 2 runs (3 atoms, 3 steps): 4 s (864 k-points) and 10 s (4,608 k-points) on 4 vCPUs.", "r²SCAN DFPT electron–phonon coupling with its ground state, Boltzmann resistivity and Eliashberg equations (3 atoms, 864 k-points, 32-point q-mesh, 16,384-point fine k- and q-mesh): 22 min on 16 vCPUs (AMD EPYC).", "r²SCAN DFPT electron–phonon coupling with its ground state, Boltzmann resistivity and Eliashberg equations (3 atoms, 864 k-points, 32-point q-mesh, 55,296-point fine k- and q-mesh): 15 min on 60 vCPUs (Intel Xeon).", "Together these used 21 vCPU-hours."]}}